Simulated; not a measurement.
{"material": "amorphous SiO₂/largely crystalline HfO₂ with an oxide layer of 75% Gd and 25% Ra", "family": "dipole layers between amorphous silica and largely crystalline hafnia", "design": {"dopant": "Gd", "codopant": "Ra", "share": 25}, "added_cations_1e14_per_cm2": {"Gd": 5.44, "Ra": 1.81}, "method": "Learned potentials made this structure. NEP89 quenched the two films, and PET-MAD relaxed them, and then, with every mass set to 25 u, melted the middle of the stack at 5000 K, held it at 3200 K for 4.5 ps, cooled it to 1400 K in 9 ps and then to 100 K, and relaxed it. r²SCAN in VASP at 420 eV (PAW, Γ point, dipole correction) then relaxed it for up to 12 steps, towards 0.12 eV/Å. Atoms tagged 0 stayed where the potentials put them, and those tagged 2 moved as one body. A threshold shift is the vacuum step of a blank, which is the same stack with a layer of HfO₂, less this stack's. The learned potential is poor for open 4f shells, so it melted Y in place of Gd, and only the DFT relaxation tells the two apart. There Gd is trivalent, with its 4f electrons held in the core, so their levels are left out of the gap. Our DFT code has no PAW file of Eu, Gd or Yb with 4f in the core, so VASP calculated these cells. The undoped ones are our DFT code's.", "check_against_measurements": "This method missed its check: for six elements, differences between mean shifts were 0.32 V off, where 0.25 was allowed and predicting no change gives 0.44. That supports a large change's direction, and not its size. The other quantities are unchecked. Measured with Gd alone, in other stacks: about −0.35 V from a cap of unknown dose, though +0.11 V without the gate's silicon overlayer (Caraveo-Frescas et al., Applied Physics Letters, 2012). No measured shift was compared for Ra.", "limits": "There is no silicon channel, gate metal or fixed charge, and the layer was put at the interface by hand. The potentials have no explicit long-range electrostatics. PET-MAD's energies favour large dipoles more than r²SCAN's do, so it probably exaggerates differences between layers. The slab's free faces can set its gap. The melt's height is fixed by an assumed volume for each oxide, which the added thickness mostly repeats.", "note": "This is one small glass. Its step scatters from glass to glass by 0.6 to 1.2 V, depending on the layer, so only the mean of many is a prediction. A state's shares are of its weight inside VASP's PAW spheres, and another division would give other shares.", "zero_of_the_shifts": "The blank only adds HfO₂ to HfO₂, which should shift nothing, yet its vacuum step lies 0.26 ± 0.05 V from that of the stack with no layer, for an unknown cause. So the zero of these shifts is unsure by about that much, and those from the blank were mostly more negative than the measured ones.", "threshold_shift_of_all_cells_V": {"mean": -0.665, "standard_error": 0.073, "cells": 128, "mean_from_the_stack_with_no_layer": -0.4}, "r2SCAN": {"vacuum_step_hafnia_less_silica_eV": -2.211, "slab_gap_eV": 2.841, "highest_filled_state_shares": {"Si": 0.0, "O": 0.82, "Hf": 0.01, "Gd": 0.08, "Ra": 0.1}, "lowest_empty_state_shares": {"Si": 0.0, "O": 0.15, "Hf": 0.85, "Gd": 0.0, "Ra": 0.0}, "threshold_shift_V": 0.294, "largest_force_left_eV_per_angstrom": 0.116, "dopants": {"Gd": {"effective_coordination_number": 5.18, "oxygen_bond_angstrom": 2.29, "share_of_its_oxygens_on_Si": 0.5, "share_of_its_oxygens_on_Hf": 0.46}, "Ra": {"effective_coordination_number": 5.94, "oxygen_bond_angstrom": 2.802, "share_of_its_oxygens_on_Si": 0.31, "share_of_its_oxygens_on_Hf": 0.69}}, "Si_O_Si_bridges": 42, "oxygens_on_one_Si": 12, "O_O_bonds": 0}, "structure_from_the_learned_potentials": {"cell_angstrom": [10.5, 10.5, 29.0], "elements": "Si Si O O Si O Si O O O O O Si O O O Si O O O O Si O O Si O O O O O Si O O O O O O Si O O Si O O O Si O O O O O O Si O Si O O O Si O Si Si O Si Si Si Si Si O Si O Si O O O O Hf O Hf O O Hf O O Hf Hf Hf O Hf Hf O Hf O O O O O O O O Hf Hf O O O Hf Hf O Hf O O O O O Hf O O Hf Hf O O O Hf O O O O O Hf O O O Hf Hf O O O O Hf Hf Hf O O O O O Gd Gd Gd Gd O O Gd O Gd Ra Ra O O O O O O O", "tags": "1110110010101001010011110011100110001110111001110010000001111010000001102221222211111211211112222121222122122211211222111121112111222122112121211111111111111111111", "positions_angstrom": [[0.3, 8.658, 10.349], [2.473, 4.375, 10.354], [9.626, 7.798, 9.644], [8.092, 8.083, 7.499], [0.295, 2.958, 8.837], [5.849, 5.145, 13.605], [3.524, 4.917, 7.524], [3.116, 3.634, 6.58], [1.304, 9.499, 9.358], [4.098, 6.416, 5.033], [5.827, 2.902, 11.75], [0.769, 2.7, 5.604], [2.289, 3.561, 13.84], [2.774, 8.664, 6.003], [2.64, 6.227, 7.166], [7.683, 1.515, 9.427], [5.498, 5.743, 5.665], [0.963, 4.175, 9.748], [1.29, 6.825, 5.077], [4.812, 10.078, 5.597], [3.286, 7.842, 9.643], [5.054, 3.196, 10.302], [7.291, 6.298, 10.974], [3.588, 10.18, 10.666], [6.309, 0.128, 5.791], [5.06, 5.32, 7.171], [2.769, 5.671, 11.309], [6.346, 8.954, 14.336], [3.367, 4.725, 9.054], [6.863, 2.955, 7.234], [2.055, 2.389, 6.56], [8.731, 10.357, 13.454], [3.765, 8.044, 12.209], [10.346, 6.828, 7.418], [1.585, 2.335, 8.118], [8.13, 5.674, 8.512], [4.465, 0.187, 13.124], [8.636, 2.34, 10.444], [3.435, 7.757, 15.205], [6.619, 6.899, 5.609], [4.431, 9.572, 11.946], [1.275, 3.424, 12.617], [5.903, 4.47, 9.741], [3.594, 10.123, 8.032], [2.75, 7.057, 5.772], [8.403, 3.924, 10.325], [5.239, 2.046, 9.16], [1.248, 7.705, 11.265], [6.418, 1.572, 5.032], [9.166, 7.465, 5.177], [10.154, 1.997, 9.959], [3.431, 10.082, 6.425], [10.021, 4.987, 5.666], [7.791, 7.989, 5.892], [2.642, 0.963, 6.062], [6.151, 4.342, 5.058], [6.517, 0.387, 7.376], [2.8, 7.274, 11.112], [10.098, 9.627, 11.447], [2.954, 9.438, 9.364], [9.717, 9.147, 12.985], [9.66, 3.036, 7.587], [7.395, 5.135, 9.906], [9.029, 7.041, 8.338], [10.364, 6.546, 5.807], [6.956, 3.012, 5.601], [6.589, 1.735, 8.261], [8.534, 3.008, 5.204], [9.867, 3.431, 6.012], [6.016, 9.286, 11.638], [5.56, 3.575, 13.262], [7.341, 9.453, 5.338], [5.984, 7.333, 23.962], [8.377, 9.082, 21.955], [3.177, 0.332, 23.91], [2.898, 1.932, 19.83], [5.655, 2.083, 22.151], [9.794, 0.329, 22.44], [5.984, 0.333, 23.962], [3.127, 9.084, 21.953], [0.198, 7.187, 18.18], [6.522, 2.409, 18.82], [3.942, 3.753, 20.085], [5.024, 8.941, 15.738], [5.531, 0.523, 18.463], [7.128, 9.082, 23.54], [4.333, 7.309, 20.284], [8.287, 1.992, 19.751], [4.542, 7.333, 22.436], [3.936, 3.439, 13.568], [3.256, 9.058, 19.851], [9.542, 2.128, 14.984], [4.053, 5.645, 18.012], [5.655, 5.582, 22.15], [3.126, 2.084, 21.953], [0.735, 0.33, 23.966], [3.126, 5.586, 21.953], [4.031, 1.904, 18.143], [8.425, 3.834, 23.914], [8.295, 5.685, 19.699], [1.88, 5.58, 23.54], [5.984, 3.834, 23.964], [0.405, 9.081, 22.152], [9.736, 9.15, 18.363], [7.129, 5.582, 23.541], [1.88, 2.08, 23.54], [9.622, 7.264, 20.301], [7.129, 2.082, 23.541], [0.734, 3.831, 23.968], [3.175, 3.833, 23.909], [0.795, 7.633, 16.389], [5.877, 0.288, 16.53], [8.376, 2.084, 21.956], [5.077, 3.796, 18.248], [7.201, 0.043, 19.456], [3.176, 7.333, 23.912], [9.792, 7.33, 22.441], [4.543, 3.834, 22.436], [1.912, 0.073, 19.781], [1.859, 7.826, 19.28], [9.065, 3.832, 20.167], [0.384, 0.502, 18.508], [0.404, 5.581, 22.154], [5.758, 7.21, 16.549], [9.045, 6.027, 17.946], [3.411, 10.23, 15.778], [0.404, 2.081, 22.156], [1.772, 9.074, 15.456], [0.904, 10.44, 16.723], [9.605, 0.394, 20.343], [0.736, 7.33, 23.965], [1.881, 9.079, 23.54], [9.792, 3.83, 22.441], [2.221, 4.867, 14.812], [8.425, 7.333, 23.915], [8.426, 0.331, 23.913], [4.394, 0.376, 20.287], [5.515, 7.036, 18.499], [4.544, 0.334, 22.438], [8.485, 9.048, 19.892], [5.655, 9.084, 22.15], [4.663, 9.055, 18.295], [8.376, 5.585, 21.956], [7.15, 7.598, 19.54], [0.583, 9.492, 13.876], [6.764, 0.644, 12.736], [6.884, 7.356, 12.729], [4.189, 5.633, 15.376], [4.199, 1.679, 15.22], [8.966, 7.761, 13.143], [2.069, 2.217, 14.764], [10.419, 1.68, 13.228], [1.308, 2.354, 18.805], [2.68, 5.714, 19.757], [0.262, 3.772, 16.595], [8.547, 10.491, 15.993], [3.49, 3.179, 10.824], [6.158, 2.334, 14.148], [9.279, 1.693, 18.082], [1.03, 5.423, 18.56], [6.458, 5.187, 18.946], [4.82, 3.695, 16.314], [8.507, 1.868, 11.954]]}, "structure_after_r2SCAN": {"cell_angstrom": [10.5, 10.5, 29.0], "elements": "Si Si O O Si O Si O O O O O Si O O O Si O O O O Si O O Si O O O O O Si O O O O O O Si O O Si O O O Si O O O O O O Si O Si O O O Si O Si Si O Si Si Si Si Si O Si O Si O O O O Hf O Hf O O Hf O O Hf Hf Hf O Hf Hf O Hf O O O O O O O O Hf Hf O O O Hf Hf O Hf O O O O O Hf O O Hf Hf O O O Hf O O O O O Hf O O O Hf Hf O O O O Hf Hf Hf O O O O O Gd Gd Gd Gd O O Gd O Gd Ra Ra O O O O O O O", "tags": "1110110010101001010011110011100110001110111001110010000001111010000001102221222211111211211112222121222122122211211222111121112111222122112121211111111111111111111", "positions_angstrom": [[0.294, 8.604, 10.379], [2.464, 4.322, 10.324], [9.602, 7.807, 9.642], [8.092, 8.083, 7.499], [0.284, 2.935, 8.832], [5.65, 4.885, 13.684], [3.524, 4.917, 7.524], [3.116, 3.634, 6.58], [1.311, 9.484, 9.434], [4.098, 6.416, 5.033], [5.717, 2.774, 11.764], [0.769, 2.7, 5.604], [2.092, 3.15, 13.952], [2.774, 8.664, 6.003], [2.64, 6.227, 7.166], [7.65, 1.528, 9.462], [5.498, 5.743, 5.665], [0.944, 4.149, 9.755], [1.29, 6.825, 5.077], [4.812, 10.078, 5.597], [3.278, 7.796, 9.642], [5.019, 3.09, 10.279], [7.127, 6.214, 10.923], [3.624, 10.101, 10.693], [6.309, 0.128, 5.791], [5.06, 5.32, 7.171], [2.763, 5.583, 11.315], [5.959, 8.33, 14.567], [3.367, 4.709, 9.05], [6.863, 2.955, 7.234], [2.055, 2.389, 6.56], [8.44, 9.962, 13.382], [3.671, 7.941, 12.238], [10.346, 6.828, 7.418], [1.585, 2.335, 8.118], [8.13, 5.674, 8.512], [4.394, 0.045, 13.17], [8.663, 2.315, 10.462], [3.099, 7.184, 15.48], [6.619, 6.899, 5.609], [4.386, 9.435, 11.999], [1.098, 3.082, 12.715], [5.926, 4.305, 9.691], [3.594, 10.123, 8.032], [2.75, 7.057, 5.772], [8.422, 3.9, 10.346], [5.196, 1.951, 9.126], [1.208, 7.566, 11.22], [6.418, 1.572, 5.032], [9.166, 7.465, 5.177], [10.15, 1.941, 9.921], [3.431, 10.082, 6.425], [10.021, 4.987, 5.666], [7.791, 7.989, 5.892], [2.642, 0.963, 6.062], [6.151, 4.342, 5.058], [6.517, 0.387, 7.376], [2.767, 7.183, 11.09], [10.105, 9.473, 11.576], [2.968, 9.409, 9.374], [9.529, 8.811, 13.004], [9.66, 3.036, 7.587], [7.375, 5.069, 9.873], [9.029, 7.041, 8.338], [10.364, 6.546, 5.807], [6.956, 3.012, 5.601], [6.589, 1.735, 8.261], [8.534, 3.008, 5.204], [9.867, 3.431, 6.012], [5.965, 9.121, 11.747], [5.373, 3.332, 13.312], [7.341, 9.453, 5.338], [5.571, 6.686, 24.1], [7.964, 8.435, 22.093], [2.764, -0.314, 24.048], [2.563, 1.295, 19.97], [5.242, 1.436, 22.29], [9.381, -0.318, 22.579], [5.571, -0.313, 24.101], [2.714, 8.437, 22.091], [-0.148, 6.62, 18.23], [6.187, 1.78, 19.017], [3.604, 3.105, 20.278], [4.697, 8.369, 15.985], [5.203, -0.09, 18.638], [6.715, 8.435, 23.678], [3.946, 6.689, 20.445], [7.954, 1.357, 19.874], [4.129, 6.686, 22.574], [3.759, 3.181, 13.669], [2.886, 8.429, 19.98], [9.374, 1.535, 14.986], [3.736, 4.989, 18.189], [5.242, 4.935, 22.288], [2.713, 1.437, 22.092], [0.322, -0.317, 24.104], [2.713, 4.939, 22.092], [3.718, 1.29, 18.325], [8.012, 3.187, 24.053], [7.971, 5.072, 19.814], [1.467, 4.933, 23.679], [5.571, 3.187, 24.102], [-0.008, 8.435, 22.291], [9.374, 8.543, 18.489], [6.716, 4.935, 23.679], [1.467, 1.434, 23.679], [9.262, 6.645, 20.464], [6.716, 1.435, 23.679], [0.321, 3.184, 24.107], [2.762, 3.186, 24.047], [0.437, 7.084, 16.458], [5.594, -0.319, 16.734], [7.963, 1.437, 22.094], [4.77, 3.163, 18.423], [6.864, -0.59, 19.617], [2.763, 6.686, 24.05], [9.379, 6.684, 22.579], [4.13, 3.187, 22.575], [1.564, -0.554, 19.925], [1.504, 7.226, 19.347], [8.704, 3.202, 20.333], [0.045, -0.098, 18.663], [-0.009, 4.934, 22.292], [5.433, 6.614, 16.795], [8.669, 5.474, 18.073], [3.15, 9.686, 15.728], [-0.009, 1.434, 22.294], [1.483, 8.529, 15.584], [0.695, 9.818, 16.94], [9.255, -0.245, 20.499], [0.323, 6.684, 24.104], [1.468, 8.433, 23.678], [9.379, 3.184, 22.58], [1.965, 4.332, 15.054], [8.012, 6.686, 24.053], [8.013, -0.316, 24.051], [4.033, -0.273, 20.45], [5.166, 6.391, 18.705], [4.131, -0.313, 22.576], [8.142, 8.419, 20.025], [5.242, 8.437, 22.288], [4.293, 8.453, 18.45], [7.963, 4.938, 22.094], [6.805, 6.971, 19.708], [0.293, 9.087, 14.047], [6.744, 0.608, 12.609], [6.683, 7.084, 12.808], [3.968, 5.085, 15.543], [4.054, 1.144, 15.19], [8.829, 7.399, 13.081], [1.93, 1.704, 14.72], [10.398, 1.209, 13.26], [0.967, 1.736, 18.989], [2.276, 5.058, 19.861], [-0.132, 3.199, 16.659], [8.281, 9.901, 16.007], [3.447, 3.105, 10.784], [6.023, 2.095, 14.15], [8.935, 1.065, 18.217], [0.636, 4.848, 18.618], [6.128, 4.563, 19.121], [4.636, 3.092, 16.495], [8.545, 1.761, 11.948]]}, "run_times": ["melt and quench of 2 cells with the learned potential PET-MAD, 64 runs (163 atoms): 2,218 to 5,334 s each on 4 vCPUs (AMD EPYC, Intel Xeon).", "r²SCAN relaxation in VASP, 128 runs (163 atoms): 1,166 to 4,806 s each on 16 vCPUs (AMD EPYC, Intel Xeon).", "HSE06 single point in VASP, 4 runs (163 atoms): 1,309 to 2,585 s each on 16 vCPUs (AMD EPYC, Intel Xeon)."]}